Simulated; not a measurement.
{"formula": "MnPd2Cu", "space_group": "I4/mmm", "property": "orbital make-up of the electronic states", "method": {"name": "r²SCAN, with Löwdin's projections of the states", "program": "our DFT code", "known_error": "In our tests on 61 crystals, our DFT code and VASP agreed within 0.05 eV on a centre and 1 point on a share nine times in ten, but another choice of orbitals often changes a share by 10 to 60% of itself, and typically moves a centre by 0.1 eV, or by 0.3 for an early metal's d and 0.7 for a metal's p."}, "notes": ["Our DFT code projects the states on free atoms' orbitals, made orthogonal by Löwdin's method, and our own script averages over energy, so counts and shares are approximate.", "A shell's centre is the mean energy of the middle 80% of its filled states, over all its element's atoms, and its marks are the means around their 10% and 90% points. Its count includes its share of the bonds, so a formally empty shell has one too.", "Energies are from the Fermi level, and states are counted down to −12 eV. A shell may have gaps between its marks, so its centre is a mean and needn't be a level. Weight in a distant band can pull a mark far out, and the centre too.", "Densities of states are of both spins, and are converged to about 5%, except beside narrow peaks and in dips. Those at the Fermi level are averaged over about 0.1 eV, so beside a steep edge they take in its tail.", "The remaining notes are on the crystal's structure and ground state.", "r²SCAN can give a metal moments that are too large, or that the real one lacks, and can choose the wrong order."], "caution": "Some of these results are doubtful; see the notes after them.", "structure": {"cell": {"a": 4.023, "c": 6.946}, "sites": [["Mn", "2a", 0, 0, 0], ["Pd", "4d", 0, 0.5, 0.25], ["Cu", "2b", 0, 0, 0.5]], "relaxed_in": "r²SCAN", "starting_structure": "a calculated one from the Alexandria database"}, "values": {"filled_shells": {"Mn 3d": {"electrons_per_atom": 5.4, "centre_eV": -3.03, "lower_mark_eV": -4.7, "upper_mark_eV": -1.2}, "Pd 4d": {"electrons_per_atom": 9.5, "centre_eV": -2.89, "lower_mark_eV": -4.7, "upper_mark_eV": -1.0}, "Cu 3d": {"electrons_per_atom": 9.8, "centre_eV": -2.24, "lower_mark_eV": -3.9, "upper_mark_eV": -1.1}}, "states_at_the_fermi_level_per_eV_per_atom": 0.35, "mean_states_per_eV_per_atom_in_ranges_from_the_fermi_level": {"−1.5 to 0 eV": 1.21, "−0.3 to 0 eV": 0.35, "0 to 0.3 eV": 0.36, "0 to 1.5 eV": 0.23}, "shares_at_the_fermi_level_percent": {"Pd 4d": 21, "Mn 3d": 18, "Cu 3d": 10, "the rest": 51}, "states_at_the_fermi_level_per_eV_per_atom_of_its_element": {"Mn 3d": 0.25, "Pd 4d": 0.15, "Cu 3d": 0.14}}, "ground_state": {"method": "r²SCAN", "program": "our DFT code", "energy_above_hull_meV_per_atom": 11, "magnetic_order": "antiferromagnetic"}, "notes_on_the_results": {"notes": ["Within 1.5 eV of the Fermi level the density of states, per eV and atom and averaged over about 0.1 eV, is highest (2.76) at the lower end of that range. Within 1.5 eV of the Fermi level it is lowest (0.13) at +0.90 eV.", "The rest of the states lies in shells that aren't named, such as most elements' outer s, or in no orbital, as between the atoms. At the Fermi level it is so large that the named shells are a poor description. Most metals' empty p shells aren't projected on, so their neighbours' counts and shares take in part of that weight.", "The remaining notes are on the crystal's structure and ground state.", "The crystal lies 11 meV per atom above another structure of this formula, one from OQMD in space group P4/mmm."]}, "run_times": {"this_property": ["Our DFT code, r²SCAN single point with density of states (8 atoms, 405 k-points, 2,560-point k-mesh for the density of states, spin-polarised): 15 s on 16 vCPUs (AMD EPYC)."]}}